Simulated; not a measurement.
{"formula": "Zr6NS", "space_group": "R32", "property": "orbital make-up of the electronic states", "method": {"name": "r²SCAN, with Löwdin's projections of the states", "program": "our DFT code", "known_error": "In our tests on 61 crystals, our DFT code and VASP agreed within 0.05 eV on a centre and 1 point on a share nine times in ten, but another choice of orbitals often changes a share by 10 to 60% of itself, and typically moves a centre by 0.1 eV, or by 0.3 for an early metal's d and 0.7 for a metal's p."}, "notes": ["Our DFT code projects the states on free atoms' orbitals, made orthogonal by Löwdin's method, and our own script averages over energy, so counts and shares are approximate.", "A shell's centre is the mean energy of the middle 80% of its filled states, over all its element's atoms, and its marks are the means around their 10% and 90% points. Its count includes its share of the bonds, so a formally empty shell has one too.", "What a shell has below the lowest energy that is counted, as in the 2s bands of N, O and F, is left out, so its count can be short.", "Energies are from the Fermi level, and states are counted down to −12 eV. A shell may have gaps between its marks, so its centre is a mean and needn't be a level. Weight in a distant band can pull a mark far out, and the centre too.", "Densities of states are of both spins, and are converged to about 5%, except beside narrow peaks and in dips. Those at the Fermi level are averaged over about 0.1 eV, so beside a steep edge they take in its tail.", "The rest of the states lies in shells that aren't named, such as most elements' outer s, or in no orbital, as between the atoms. Most metals' empty p shells aren't projected on, so their neighbours' counts and shares take in part of that weight."], "caution": "The crystal's structure or ground state is in some doubt; see the notes after the results.", "values": {"filled_shells": {"Zr 4d": {"electrons_per_atom": 2.9, "centre_eV": -1.61, "lower_mark_eV": -5.2, "upper_mark_eV": -0.4}, "N 2p": {"electrons_per_atom": 4.1, "centre_eV": -4.77, "lower_mark_eV": -5.6, "upper_mark_eV": -3.3}, "S 3p": {"electrons_per_atom": 4.3, "centre_eV": -5.9, "lower_mark_eV": -6.5, "upper_mark_eV": -4.0}}, "states_at_the_fermi_level_per_eV_per_atom": 0.58, "mean_states_per_eV_per_atom_in_ranges_from_the_fermi_level": {"−1.5 to 0 eV": 1.01, "−0.3 to 0 eV": 0.62, "0 to 0.3 eV": 0.59, "0 to 1.5 eV": 0.73}, "shares_at_the_fermi_level_percent": {"Zr 4d": 90, "N 2p": 1, "S 3p": 1, "the rest": 7}, "states_at_the_fermi_level_per_eV_per_atom_of_its_element": {"Zr 4d": 0.7, "N 2p": 0.053, "S 3p": 0.052}}, "structure": {"cell": {"a": 5.779, "c": 33.291}, "sites": [["Zr", "9d", 0.3226, 0, 0], ["Zr", "9e", 0.3516, 0, 0.5], ["Zr", "18f", 0.008, 0.6853, 0.089], ["N", "6c", 0, 0, 0.1278], ["S", "6c", 0, 0, 0.2881]], "relaxed_in": "r²SCAN", "starting_structure": "a calculated one, made by putting other elements into a structure from the Materials Project or the Crystallography Open Database and relaxing it with the learned potential PET-OMat"}, "ground_state": {"method": "r²SCAN", "program": "our DFT code", "energy_above_hull_meV_per_atom": 50, "magnetic_order": "none"}, "notes_on_the_results": {"notes": ["Within 1.5 eV of the Fermi level the density of states, per eV and atom and averaged over about 0.1 eV, is highest (1.27) at −1.15 eV. It stays above half of that from −2.03 to −0.23 eV, which reaches beyond those 1.5 eV. Within 1.5 eV of the Fermi level it is lowest (0.57) at +0.10 eV.", "The remaining notes are on the crystal's structure and ground state.", "Another structure of this formula, one from Alexandria in space group P-31c, lies 23 meV per atom below the crystal."]}, "run_times": {"this_property": ["Our DFT code, r²SCAN single point with density of states (16 atoms, 7×7×7 k-mesh, 13×13×13 k-mesh for the density of states): 99 s on 16 vCPUs (AMD EPYC)."]}}